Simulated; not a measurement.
{"formula": "TeO2", "space_group": "P4_12_12", "property": "a dopant's or impurity's charge states, levels and formation energy", "of": {"defect": "interstitial F"}, "series": ["Guests between the atoms in TeO2 (P4_12_12)", "F between the atoms in different crystals"], "results": {"r²SCAN": {"method": {"name": "r²SCAN supercell at one k-point, searched from several starting structures in PBEsol, corrected for its size, and set against HSE06's band edges, with the energies of the states that are stable or nearly so from a larger supercell of 96 atoms", "program": "VASP 6.6.1 for the supercells and the alignment of the band edges, and our DFT code for the host's permittivities, gap in HSE06 and competing phases, with our own scripts for the search, the relaxations and the size correction", "known_error": "As it's run here, against 10 measured levels of interstitials (all in Si or Ge), this method was 0.08 eV off on average, or 7% of the gap (18% at worst), where guessing mid-gap is 27% off. Any that it didn't find in the gap (2) count as at its edge. That passed our mark. The tests of the method as it's run here weren't blind: the calculation, and our rules for which values count, were refined after results on those cases had been seen, though nothing was fitted to them. Formation energies were checked only for 8 interstitial 3d metals in Si, and were 0.43 eV (16%) from measured ones on average, and mostly too low.", "formation_energies": "They are VASP's, all raised by 0.08 eV, which is our DFT code's difference from it on single points at a charge of −1, each with its own elements. That is because VASP's PAW files here are lighter."}, "values": {"host_band_gap_in_HSE06_eV": 4.17, "stable_charges": [1, -1], "further_charges_may_be_stable": true, "transition_levels": [{"charges": "+1/-1", "above_valence_band_eV": 1.46, "below_conduction_band_eV": 2.7}], "formation_energy_with_fermi_level_at_valence_band_top_eV": {"+1": 0.49, "-1": 3.42}, "formation_energy_with_fermi_level_in_mid_gap_eV": 1.33, "growth_for_these_energies": {"favours_the_defect": "most", "chemical_potentials_from_elements_at_0_K_eV": {"F": -2.67}, "in_equilibrium_with": ["O₂ gas at 1000 K and 1 bar", "solid Te₂O₃F₂ from the Materials Project"]}}, "bader_charges": {"method": "Bader's partition of r²SCAN's density in our DFT code, on VASP's structures and spins, in units of e. They are usually much smaller than formal charges.", "by_the_cell's_charge": {"+1": {"guest": -0.7, "nearest_neighbours": [{"element": "Te", "count": 1, "mean_charge": 3.48, "in_the_perfect_crystal": 2.48}]}, "−1": {"guest": -0.78, "nearest_neighbours": [{"element": "Te", "count": 3, "mean_charge": 2.5, "in_the_perfect_crystal": 2.48}, {"element": "O", "count": 4, "mean_charge": -1.23, "in_the_perfect_crystal": -1.24}]}}}, "second_code": {"method": "Our DFT code repeated the stable states in r²SCAN as single points on VASP's structures and spins, with its own PAW files and its own energies of the elements. It then searched each for a lower electronic state, with the spin free and the atoms held. The structures, the band edges, any change in a larger supercell and any hydrogen-like estimate are taken from the first calculation, so those aren't checked.", "levels_above_valence_band": {"(+1/−1)": {"VASP_eV": 1.46, "dft_eV": 1.5, "difference_as_percent_of_the_gap": 0.9}}, "formation_energy_from_the_elements_in_mid_gap": {"VASP_eV": -1.41, "dft_eV": -1.34, "difference_as_percent": 5.4}, "search_by_charge": {"+1": "It found no state more than 0.05 eV lower.", "−1": "It found no state more than 0.05 eV lower."}}, "g0w0": {"method": "Our DFT code ran G₀W₀ from r²SCAN, without spin–orbit coupling, on the host's own cell, with a k-mesh of 3×3×2, and on the defect's closed shells, with the supercell's 48 sites and one k-point. A closed shell's quasiparticle gives the level with the atoms held, and our own code corrects that for the cell's size, taking its charge as a point. VASP's energy of the relaxation that follows is added where an electron leaves, and subtracted where one arrives. A level that takes several electrons at once is the mean of its steps. These levels weren't converged in the cell's size or checked against measurements, and a d or f level can depend strongly on the functional from which G₀W₀ starts.", "host's_gap_eV": 4.62, "levels": {"(+1/−1)": {"r²SCAN's_level_as_percent_of_HSE06's_gap": 35, "G₀W₀'s_level_above_its_valence_band_eV": 1.48, "as_percent_of_its_gap": 32, "steps": [{"from_charge": 1, "to_charge": 0, "G₀W₀'s_level_with_the_atoms_held_eV": 3.56, "r²SCAN's_relaxation_energy_eV": 1.31, "change_in_a_larger_supercell_eV": -0.07}, {"from_charge": -1, "to_charge": 0, "G₀W₀'s_level_with_the_atoms_held_eV": 0.15, "r²SCAN's_relaxation_energy_eV": 0.66, "change_in_a_larger_supercell_eV": -0.04}]}}}}, "HSE06": {"method": {"name": "HSE06 supercell at one k-point, with the atoms relaxed from where r²SCAN left them after a search in PBEsol, and corrected for its size, with r²SCAN's changes of energy in a larger supercell of 96 atoms", "program": "Our DFT code, after the semilocal runs in VASP 6.6.1, with our own scripts for the search, the relaxations and the size correction", "known_error": "As it's run here, against 9 measured levels of interstitials (all in Si or Ge), this method was 0.13 eV off on average, or 12% of the gap (28% at worst), where guessing mid-gap is 26% off. Any that it didn't find in the gap (2) count as at its edge. That missed our pass mark, since it lacked over a fifth of the levels. It gave no value for 1 more. The tests of the method as it's run here weren't blind: the calculation, and our rules for which values count, were refined after results on those cases had been seen, though nothing was fitted to them."}, "values": {"host_band_gap_eV": 4.2, "stable_charges": [1, -1], "further_charges_may_be_stable": true, "transition_levels": [{"charges": "+1/-1", "above_valence_band_eV": 1.39, "below_conduction_band_eV": 2.81}]}}, "DD-RSH-CAM": {"method": {"name": "DD-RSH-CAM supercell at one k-point, with the atoms relaxed from where r²SCAN left them after a search in PBEsol, and corrected for its size, with r²SCAN's changes of energy in a larger supercell of 96 atoms", "program": "Our DFT code, after the semilocal runs in VASP 6.6.1, with our own scripts for the search, the relaxations and the size correction", "known_error": "As it's run here, against 9 measured levels of interstitials (all in Si or Ge), this method was 0.23 eV off on average, or 20% of the gap (54% at worst), and mostly too high, where guessing mid-gap is 26% off. Any that it didn't find in the gap (2) count as at its edge. That missed our pass mark, since it lacked over a fifth of the levels. It gave no value for 1 more. The tests of the method as it's run here weren't blind: the calculation, and our rules for which values count, were refined after results on those cases had been seen, though nothing was fitted to them."}, "values": {"host_band_gap_eV": 4.97, "stable_charges": [1, -1], "further_charges_may_be_stable": true, "transition_levels": [{"charges": "+1/-1", "above_valence_band_eV": 1.86, "below_conduction_band_eV": 3.11}]}}}, "agreement": "The functionals r²SCAN, HSE06 and DD-RSH-CAM agree that this defect can turn positive (a donor level) or negative (an acceptor level), and that it is stable at a charge of +1 and −1. A level counts here however deep it is, and needn't dope the crystal. Further charges may be stable in each. The one level that can be compared is (+1/−1): r²SCAN, HSE06 and DD-RSH-CAM put it 35%, 33% and 37% of the way up their gaps, and differ by 4% of the gap. These results aren't independent: the hybrids start from r²SCAN's structures and spins, or from each other's, and try no other charge, and r²SCAN takes HSE06's band edges.", "formation_energy_from_the_elements_in_mid_gap": {"about": "The guest comes from its element at 0 K, and any atom that it replaces returns to its own, so no compound limits their chemical potentials. The Fermi level is in the middle of HSE06's gap, and each method has its own lowest charge there. The elements have r²SCAN's structures and magnetic orders in each method, but for weak moments and moves worth under 0.05 eV, and any change that r²SCAN found in a larger supercell is added in each. Unless it's noted otherwise, the r²SCAN and rev-vdW-DF2 values are VASP's, shifted by our DFT code's difference from it on single points in r²SCAN. The HSE06 value comes from the same code and supercells as its levels, with no dispersion forces. The rev-vdW-DF2 value comes from single points in VASP on r²SCAN's structures and spins, at each charge within 0.5 eV of the lowest in r²SCAN. HSE06's and rev-vdW-DF2's formation energies haven't been checked against measurements.", "r²SCAN": {"program": "VASP, shifted towards our DFT code", "charge": -1, "energy_eV": -1.34}, "HSE06": {"program": "our DFT code", "charge": -1, "energy_eV": -1.22, "by_charge_with_fermi_level_at_valence_band_top_eV": {"+1": -1.89, "−1": 0.88}}, "rev-vdW-DF2": {"program": "VASP, shifted towards our DFT code", "charge": -1, "energy_eV": -1.34}, "agreement": {"on_the_sign": "they agree", "spread_eV": 0.12, "spread_as_percent_of_the_mean_size": 9}}, "explaining_quantities": {"about": "These are for the first supercell, and the charges that came out stable, except those whose energy is only an estimate. Each functional relaxes from the last one's structure, and stops once it's predicted to gain under 8 meV more (16 in r²SCAN, after its first step), so distances may be a few hundredths of an Å off its own minimum, or still the last one's. One k-point can split bonds that should be equal, by as much as 6% for a soft centre in a narrow gap, and so a splitting of that size doesn't show a real distortion. A guest's move off its site may be false too. Orbitals are Kohn–Sham ones at the supercell's one k-point, which misses the band edges, and count from that functional's own valence-band top with no correction for the cell's charge, so they aren't transition levels. The nearest atoms needn't all be bonded.", "host_band_edges_on_r²SCAN's_structure_with_the_mean_potentials_aligned": {"r²SCAN": {"valence_band_top_eV": 0.0, "conduction_band_bottom_eV": 3.41}, "HSE06": {"valence_band_top_eV": -0.56, "conduction_band_bottom_eV": 3.61}}, "host_static_permittivity_in_r²SCAN_principal_values": [19.5, 19.5, 24.2], "r²SCAN": {"moments_and_shares": "within VASP's atomic spheres", "by_charge": {"+1": {"nearest_atoms_Å": {"Te": [1.86], "O": [2.53, 2.55, 2.58]}, "largest_move_of_a_host_atom_Å": 0.74, "the_cell's_moment_μB": 0, "highest_filled_orbital": {"eV": -0.07, "percent_on_the_guest": 0}, "lowest_empty_orbital": {"eV": 2.39, "percent_on_the_guest": 9}}, "-1": {"nearest_atoms_Å": {"Te": [2.25, 2.27, 2.55], "O": [2.37, 2.57, 2.64, 2.69, 2.78]}, "largest_move_of_a_host_atom_Å": 1.36, "the_cell's_moment_μB": 0, "highest_filled_orbital": {"eV": 0.01, "percent_on_the_guest": 4}, "lowest_empty_orbital": {"eV": 3.6, "percent_on_the_guest": 0}}}}, "HSE06": {"moments_and_shares": "Hirshfeld's and Voronoi's, in our DFT code", "by_charge": {"+1": {"nearest_atoms_Å": {"Te": [1.84], "O": [2.54, 2.55, 2.56]}, "largest_move_of_a_host_atom_Å": 0.72, "the_cell's_moment_μB": 0, "highest_filled_orbital": {"eV": -0.11, "percent_on_the_guest": 0}, "lowest_empty_orbital": {"eV": 3.44, "percent_on_the_guest": 7}}, "-1": {"nearest_atoms_Å": {"Te": [2.25, 2.26, 2.56], "O": [2.37, 2.57, 2.63, 2.68, 2.78]}, "largest_move_of_a_host_atom_Å": 1.36, "the_cell's_moment_μB": 0, "highest_filled_orbital": {"eV": -0.01, "percent_on_the_guest": 5}, "lowest_empty_orbital": {"eV": 4.45, "percent_on_the_guest": 0}}}}, "DD-RSH-CAM": {"moments_and_shares": "Hirshfeld's and Voronoi's, in our DFT code", "by_charge": {"+1": {"nearest_atoms_Å": {"Te": [1.82], "O": [2.52, 2.55, 2.56]}, "largest_move_of_a_host_atom_Å": 0.79, "the_cell's_moment_μB": 0, "highest_filled_orbital": {"eV": -0.16, "percent_on_the_guest": 0}, "lowest_empty_orbital": {"eV": 4.35, "percent_on_the_guest": 6}}, "-1": {"nearest_atoms_Å": {"Te": [2.2, 2.23, 2.63], "O": [2.33, 2.54, 2.59, 2.64]}, "largest_move_of_a_host_atom_Å": 1.3, "the_cell's_moment_μB": 0, "highest_filled_orbital": {"eV": -0.07, "percent_on_the_guest": 4}, "lowest_empty_orbital": {"eV": 5.23, "percent_on_the_guest": 0}}}}}, "structure": {"host": {"relaxed_in": "r²SCAN", "relaxed_by": "our DFT code", "cell": {"a": 4.844, "c": 7.703}, "sites": [["Te", "4a", 0.0299, 0.0299, 0], ["O", "8b", 0.1388, 0.2619, 0.1841]], "starting_structure": "a measured one from the Crystallography Open Database"}, "defect_in_r²SCAN": {"supercell_vectors_Å": [[-9.689, 0.0, 0.0], [0.0, -9.689, 0.0], [-4.844, -4.844, 7.703]], "the_16_nearest_atoms_from_the_guest_by_charge_Å": {"+1": [["Te", -1.38, 0.89, 0.86], ["O", 2.43, -0.69, -0.13], ["O", 0.77, -0.03, -2.43], ["O", -0.66, -0.15, 2.49], ["O", -0.14, 2.37, 1.2], ["O", -2.59, -0.57, 0.25], ["O", -1.83, 1.82, -0.7], ["O", 0.06, -2.55, 0.93], ["Te", 1.69, -1.64, -1.56], ["O", 2.33, 1.25, 1.76], ["Te", 1.23, -1.92, 2.23], ["Te", -0.78, 0.62, -3.25], ["O", -1.92, -1.05, -2.64], ["O", -1.79, -3.01, -0.92], ["O", -2.67, 1.43, 2.09], ["Te", -3.17, -1.55, -1.35]], "-1": [["Te", 0.82, 1.12, -1.78], ["Te", 0.24, 0.7, 2.14], ["O", -1.53, 0.07, 1.8], ["Te", -2.14, -1.33, 0.39], ["O", 1.67, -0.88, 1.74], ["O", 1.35, 2.24, -0.36], ["O", 2.39, -0.22, -1.21], ["O", -2.57, -0.18, -1.05], ["O", 1.34, -2.64, -0.24], ["O", -0.48, -2.1, -2.18], ["Te", 2.85, -1.27, 0.31], ["O", -0.51, 2.75, -2.18], ["O", -0.99, 2.33, 2.77], ["O", 0.11, -0.23, 3.8], ["O", -1.03, -2.59, 2.7], ["O", 3.91, 0.47, 0.84]]}}}, "notes": {"on all the methods": ["Charges from +1 to −1 were calculated, in a supercell of 48 atoms whose images lie 9.7 Å apart. There, at one mean-value k-point, away from Γ, VASP relaxed 66 defect structures with PBEsol, and then, with r²SCAN, the best at each charge that the defect held. A relaxation stops, often at its first step in the second functional, once it is predicted to gain under 4 meV more in the first or 8 meV in the second (16 after its first step), and that gain is counted. One that runs out of steps may have up to 50 meV left. The size correction (after Kumagai and Oba) uses a static permittivity of 19 to 24 by axis. Of the structures in PBEsol, 36 began from random places, at charges of +1, 0 and −1. Where PBEsol left other forms near the best there, the lowest few were relaxed in r²SCAN too. Last, six in PBEsol began from the best structure of a nearby charge. That stage found no clearly lower state that is counted. Since the first supercell's size can decide between close structures, one more of them, at a charge of +1, was relaxed in r²SCAN in a larger one too. No clearly lower state came of that.", "Only its likeliest places and some random ones were calculated, so a lower one may have been missed.", "A guest that takes a host atom's site, and leaves that atom between the others, can count as this defect too, but the search often misses such forms. The values aren't compared with those of the two as separate defects, which may cost less.", "Only the nearest neighbours are listed, so longer bonds may be left out.", "Every value leaves out spin–orbit coupling, which in r²SCAN narrows the host's gap by 0.09 eV (3%).", "The host was relaxed with its symmetry kept. On a coarser k-mesh that both codes took, VASP's gap with the supercell's PAW files differs from our DFT code's in HSE06 by +0.014 eV (+0.3%), and in DD-RSH-CAM by −0.061 eV (−1.2%). The conduction-band bottom is set by our DFT code's gap, so depths below it from VASP's cells would change by as much against VASP's own.", "DD-RSH-CAM's share of exact exchange comes from the electronic permittivity in r²SCAN, and wasn't made self-consistent. Fitted to the screening in the random-phase approximation on r²SCAN's bands, its inverse range is 1.34 Å⁻¹.", "The search can still miss a lower structure. In 91 settled defects of a random sample, twelve further random starting structures at each charge that they held lowered the least energy at some Fermi level by over 0.1 eV in 11, in r²SCAN's first supercell. The median of those falls was 0.4 eV (17% of the gap), and the largest 1.9 eV. Counting unstable charges too, 27 of 424 states fell by over 0.1 eV. This record's values include no such further random structures.", "To scale any error here, 0.1 eV is 2.4% of this crystal's gap in HSE06. The tests and other runs of ours that the methods' notes cite mostly used earlier builds of the programs."], "on r²SCAN": ["Aligned by the mean electrostatic potential, HSE06's valence-band top lies 0.56 eV below r²SCAN's, and its conduction-band bottom 0.20 eV above r²SCAN's, whose gap is 3.41 eV with the supercell's settings. Unless it is said below, a deep level stays put while those edges move, so its depth changes by that edge's shift.", "With r²SCAN, VASP also relaxed the states that are stable or nearly so in a larger supercell, of 96 atoms whose images lie 12.4 Å apart, and corrected them likewise. That changed their energies by +0.07 eV at +1, 0.00 eV at 0, +0.02 eV at 0 with the hole trapped and −0.04 eV at −1. The results include those changes, while the structures and the relaxation that follows a capture are the first cell's. Any other charge takes the change of the nearest one that was repeated without a trapped carrier. Counting from the valence-band top, the first cell alone gave (+1/−1) at 1.52 eV.", "The level (+1/−1) takes more than one electron at once (negative U), and there the charge 0 lies 0.43 eV higher with its hole self-trapped (and its self-interaction taken out).", "At a charge of −1, it has 3 Te at 2.25 to 2.55 Å and 4 O at 2.37 to 2.69 Å, and one O atom has moved 1.4 Å away from it. At a charge of +1, it has 1 Te at 1.86 Å, and 2 O atoms have moved 0.7 Å off their sites.", "From its element at 0 K, whatever else that would form, it costs 2.67 eV less.", "The following capture's numbers are only for information, and aren't settled, since one of its two states is never stable. At a charge of 0 the defect can capture an electron from the conduction-band bottom, which frees 3.13 eV. The atoms then move, by 4.2 amu^½ Å in mass-weighted distance, and give 1.14 eV to phonons, so the emission peaks at 1.99 eV. Of that relaxation, 0.33 eV is the correction for the cell's size, mostly for the ions' polarisation beyond it. The motion and its forces are only those within the cell. By the forces that set off that motion, the phonons' mean energy is 63 meV, and so the Huang–Rhys factor is 18. That makes the band 0.63 eV wide at half its height in the cold, and 0.69 eV at 300 K. The two states' parabolas cross 0.87 eV up, which is the classical barrier to capture without light. Any error in HSE06's gap passes into these energies. This capture is at the level (0/−1), 1.04 eV above the valence-band top and 3.13 eV below the conduction-band bottom. That isn't among the levels above, since the state at a charge of 0 misses being stable by 0.43 eV where it comes nearest. In that state the hole traps itself. 29% of its orbital is on one Te, with 13% on one F and 29% in all on three O nearby. The Te's 4 bonds to O, of 1.89 to 2.15 Å, shorten by between 0.02 and 0.09 Å, and its bond to F, of 2.25 Å, shortens by 0.27 Å.", "The search stops at a charge of +1, though the defect may have more electrons to lose. So a level may be missing, and the formation energy too high where the Fermi level is low. Runs beyond it were made, but some didn't settle or moved atoms too far out for this cell.", "With the Fermi level at the valence-band top, the formation energy is 2.38 eV at a charge of 0. By these runs that charge is never stable.", "F₂ and O₂ are taken as no richer than at 1000 K and 1 bar, and all else is at 0 K. With the Fermi level less than 0.75 eV below the conduction-band bottom its energy is below zero, so it would form until it had pushed the Fermi level back.", "HSE06 often makes so wide a gap too narrow, by a few tenths of an eV or, in the widest, by over 2 eV, so levels may lie further from one edge or both than is given, and one just inside the true gap may be missed. The edges' error also passes into the formation energies of charged states, and of those with a shallow or localised carrier.", "The chemical potentials rest on energies at 0 K in r²SCAN, by our DFT code, of the elements, the host and any competing phases, each relaxed within its symmetry and searched for lower magnetic states in small cells. Those phases were picked from lists of known and predicted crystals by earlier calculations and learned potentials' estimates, so one may have been missed. Unmeasured cells that seem to be only the host with a little of the guest weren't counted.", "Between the charges +1 and −1 this F's Bader charge changes by only 0.08 e, so the carriers that make that difference probably lie mostly on the host's atoms."], "on HSE06": ["Our DFT code then relaxed the perfect cell and four of the defect's structures in HSE06, on the same lattice. The perfect cell's atoms moved by up to 0.02 Å, which gained 0.09 eV, and the defect's structures were given the same moves beforehand. The valence-band top and the gap of 4.20 eV are HSE06's by our DFT code for the crystal's own cell, whose atoms were relaxed likewise, but on a k-mesh and with its symmetry kept. That widened the gap by 0.03 eV.", "At each structure's end our DFT code searched for a lower electronic state, with the net spin free. The atoms were held in that search, so it can miss a state that is lower only once they have moved. For the states that count it found none more than 0.03 eV lower.", "With r²SCAN, VASP also relaxed the states that are stable or nearly so in a larger supercell, of 96 atoms whose images lie 12.4 Å apart, and corrected them likewise. That changed their energies by +0.07 eV at +1, +0.02 eV at 0 and −0.04 eV at −1. HSE06 wasn't run in that cell, and its energies at those charges are given the same changes. Any other charge takes the change of the nearest one that was repeated without a trapped carrier. Where its own hole is spread and not trapped, that state takes the change of the one without it.", "As the Fermi level rises through the gap, the defect's charge goes from +1 to −1. (+1/−1) lies 1.39 eV above the valence-band top and 2.81 eV below the conduction-band bottom. It takes more than one electron at once (negative U), and there the charge 0 lies 0.55 eV higher.", "Counting from the valence-band top, the study from r²SCAN's energies, in HSE06's gap of 4.17 eV on r²SCAN's structure, has (+1/−1) at 1.46 eV.", "At a charge of −1, it has 3 Te at 2.25 to 2.56 Å and 4 O at 2.37 to 2.68 Å, and one O atom has moved 1.4 Å away from it. At a charge of +1, it has 1 Te at 1.84 Å, and 2 O atoms have moved 0.7 Å off their sites.", "The defect's own relaxation in HSE06 gained 0.05 eV at +1, 0.02 eV at 0 and 0.01 eV at −1.", "The search stops at a charge of +1, though the defect may have more electrons to lose. So a level may be missing where the Fermi level is low. Runs beyond it were made, but some didn't settle or moved atoms too far out for this cell.", "HSE06 often makes so wide a gap too narrow, by a few tenths of an eV or, in the widest, by over 2 eV, so levels may lie further from one edge or both than is given, and one just inside the true gap may be missed."], "on DD-RSH-CAM": ["Our DFT code then relaxed the perfect cell and four of the defect's structures in DD-RSH-CAM, on the same lattice. The perfect cell's atoms moved by up to 0.05 Å, which gained 0.74 eV, and the defect's structures were given the same moves beforehand. The valence-band top and the gap of 4.97 eV are DD-RSH-CAM's by our DFT code for the crystal's own cell, whose atoms were relaxed likewise, but on a k-mesh and with its symmetry kept. That widened the gap by 0.08 eV. DD-RSH-CAM's share of exact exchange falls from 100% at short range to 20% at long range, which is the inverse of the crystal's electronic permittivity, and is half way between at 0.4 Å.", "At each structure's end our DFT code searched for a lower electronic state, with the net spin free. The atoms were held in that search, so it can miss a state that is lower only once they have moved. For the states that count it found none more than 0.03 eV lower.", "With r²SCAN, VASP also relaxed the states that are stable or nearly so in a larger supercell, of 96 atoms whose images lie 12.4 Å apart, and corrected them likewise. That changed their energies by +0.07 eV at +1, +0.02 eV at 0 and −0.04 eV at −1. DD-RSH-CAM wasn't run in that cell, and its energies at those charges are given the same changes. Any other charge takes the change of the nearest one that was repeated without a trapped carrier. Where its own hole is spread and not trapped, that state takes the change of the one without it.", "As the Fermi level rises through the gap, the defect's charge goes from +1 to −1. (+1/−1) lies 1.86 eV above the valence-band top and 3.11 eV below the conduction-band bottom. It takes more than one electron at once (negative U), and there the charge 0 lies 0.58 eV higher.", "Counting from the valence-band top, the study from r²SCAN's energies, in HSE06's gap of 4.2 eV, has (+1/−1) at 1.46 eV. That puts (+1/−1) 2.70 eV below HSE06's conduction-band bottom.", "At a charge of −1, it has 3 Te at 2.20 to 2.63 Å and 4 O at 2.33 to 2.64 Å, and one O atom has moved 1.3 Å away from it. At a charge of +1, it has 1 Te at 1.82 Å, and 2 O atoms have moved 0.6 to 0.8 Å off their sites.", "The defect's own relaxation in DD-RSH-CAM gained 0.27 eV at +1, 0.11 eV at 0 and 0.08 eV at −1.", "The search stops at a charge of +1, though the defect may have more electrons to lose. So a level may be missing where the Fermi level is low. Runs beyond it were made, but some didn't settle or moved atoms too far out for this cell.", "In our tests on oxides of Zn, Cd or main-group metals, DD-RSH-CAM's gap was usually wider than the measured one, in nine of them by 0.7 eV on average. So this gap may be too wide, and levels may lie nearer one edge or both than is given."]}, "run_times": ["HSE06 single point, with a search for lower states, in our DFT code (48 atoms): 433 s on 8 vCPUs (Intel Xeon).", "HSE06 relaxation, with a search for lower states, in our DFT code, 5 runs (48 to 49 atoms): 136 to 1,810 s each on 8 vCPUs (AMD EPYC, Intel Xeon).", "HSE06 band edges of the host in our DFT code (12 atoms): 13 s on 16 vCPUs (AMD EPYC).", "HSE06 relaxation of the host's own cell in our DFT code (12 atoms): 64 s on 8 vCPUs (Intel Xeon).", "HSE06 band edges of the host in our DFT code (12 atoms): 73 s on 8 vCPUs (Intel Xeon).", "DD-RSH-CAM single point, with a search for lower states, in our DFT code (48 atoms): 391 s on 8 vCPUs (Intel Xeon).", "DD-RSH-CAM relaxation, with a search for lower states, in our DFT code, 6 runs (48 to 49 atoms): 320 to 2,297 s each on 8 vCPUs (AMD EPYC, Intel Xeon).", "DD-RSH-CAM band edges of the host in our DFT code (12 atoms): 32 s on 16 vCPUs (AMD EPYC).", "DD-RSH-CAM relaxation of the host's own cell in our DFT code (12 atoms): 380 s on 8 vCPUs (Intel Xeon).", "DD-RSH-CAM band edges of the host in our DFT code (12 atoms): 66 s on 8 vCPUs (AMD EPYC).", "HSE06 single point of a reference in our DFT code (2 atoms): 5 s on 8 vCPUs (AMD EPYC).", "r²SCAN single point, with a search for lower states, in our DFT code, 3 runs (48 to 49 atoms): 62 to 78 s each on 8 vCPUs (Intel Xeon).", "r²SCAN single point of a reference in our DFT code (2 atoms): 5 s on 8 vCPUs (AMD EPYC).", "G₀W₀ of the host in our DFT code (12 atoms): 11 s on 16 vCPUs (AMD EPYC).", "G₀W₀ of a doped supercell in our DFT code, 2 runs (49 atoms): 26 to 79 s each on 16 vCPUs (AMD EPYC)."]}